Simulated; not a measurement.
{"material": "amorphous SiO₂/largely crystalline HfO₂ with an oxide layer of 50% Ba and 50% Ta", "family": "dipole layers between amorphous silica and largely crystalline hafnia", "design": {"dopant": "Ta", "codopant": "Ba", "share": 50}, "added_cations_1e14_per_cm2": {"Ba": 3.63, "Ta": 3.63}, "method": "Learned potentials made this structure. NEP89 quenched the two films, and PET-MAD relaxed them, and then, with every mass set to 25 u, melted the middle of the stack at 5000 K, held it at 3200 K for 4.5 ps, cooled it to 1400 K in 9 ps and then to 100 K, and relaxed it. r²SCAN at 500 eV (PAW, Γ point, dipole correction) then relaxed it for up to 12 steps, towards 0.12 eV/Å. Atoms tagged 0 stayed where the potentials put them, and those tagged 2 moved as one body. The undoped stacks' and crystalline oxides' values were calculated beforehand in the DFT code, with the same PAW files. A threshold shift is the vacuum step of a blank, which is the same stack with a layer of HfO₂, less this stack's.", "check_against_measurements": "This method missed its check: for six elements, differences between mean shifts were 0.32 V off, where 0.25 was allowed and predicting no change gives 0.44. That supports a large change's direction, and not its size. The other quantities are unchecked. No measured shift was compared for Ba.", "limits": "There is no silicon channel, gate metal or fixed charge, and the layer was put at the interface by hand. The potentials have no explicit long-range electrostatics. PET-MAD's energies favour large dipoles more than r²SCAN's do, so it probably exaggerates differences between layers. The slab's free faces can set its gap. The melt's height is fixed by an assumed volume for each oxide, which the added thickness mostly repeats.", "note": "This is one small glass. Its step scatters from glass to glass by 0.6 to 1.2 V, depending on the layer, so only the mean of many is a prediction. A state's shares are as the DFT code divides it among the atoms, and another division would give other shares.", "zero_of_the_shifts": "The blank only adds HfO₂ to HfO₂, which should shift nothing, yet its vacuum step lies 0.26 ± 0.05 V from that of the stack with no layer, for an unknown cause. So the zero of these shifts is unsure by about that much, and those from the blank were mostly more negative than the measured ones.", "threshold_shift_of_all_cells_V": {"mean": -0.731, "standard_error": 0.082, "cells": 128, "mean_from_the_stack_with_no_layer": -0.466}, "r2SCAN": {"vacuum_step_hafnia_less_silica_eV": -0.096, "slab_gap_eV": 3.778, "highest_filled_state_shares": {"O": 0.95, "Si": 0.0, "Hf": 0.05, "Ba": 0.0, "Ta": 0.0}, "lowest_empty_state_shares": {"O": 0.63, "Si": 0.33, "Hf": 0.0, "Ba": 0.03, "Ta": 0.0}, "threshold_shift_V": -1.728, "largest_force_left_eV_per_angstrom": 0.087, "dopants": {"Ba": {"effective_coordination_number": 5.3, "oxygen_bond_angstrom": 2.692, "share_of_its_oxygens_on_Si": 0.35, "share_of_its_oxygens_on_Hf": 0.47}, "Ta": {"effective_coordination_number": 4.85, "oxygen_bond_angstrom": 1.921, "share_of_its_oxygens_on_Si": 0.06, "share_of_its_oxygens_on_Hf": 0.65}}, "Si_O_Si_bridges": 46, "oxygens_on_one_Si": 4, "O_O_bonds": 0}, "structure_from_the_learned_potentials": {"cell_angstrom": [10.5, 10.5, 30.0], "elements": "O Si O O O O O O Si Si O O O Si O O O Si O O Si O O O Si Si O Si Si Si Si O O O O O O Si Si O Si O Si O O O O O Si Si O O O Si O O O Si O O Si O Si O O Si Si O O O O O Hf O O O Hf O O O O O O O O O Hf O Hf O O O O O O O Hf O O O O O Hf O Hf O O O Hf O Hf Hf Hf O O O Hf O Hf Hf O O O Hf Hf O Hf O Hf O O Hf O O O Hf O Hf Hf Hf O Hf O O O Ba Ta O O O Ba O O O O O Ta O O O Ba Ta O O Ba Ta", "tags": "1100001100011111010100011011000110001000100101011100010010010101011010002121112222112222121221221112211112122222121211112112212221221111121221111111111111111111111111", "positions_angstrom": [[0.053, 3.776, 12.632], [0.764, 1.264, 9.567], [7.84, 9.416, 5.918], [8.157, 5.403, 7.707], [1.144, 0.239, 6.164], [3.814, 4.537, 5.905], [6.783, 8.849, 10.491], [6.763, 0.969, 9.991], [5.002, 1.686, 6.44], [2.759, 5.348, 6.868], [5.724, 2.92, 5.694], [4.425, 1.614, 12.305], [4.542, 10.221, 10.373], [4.339, 10.496, 11.993], [6.324, 6.936, 12.345], [3.766, 6.696, 12.767], [7.448, 3.324, 9.215], [10.063, 6.377, 10.696], [1.737, 1.59, 8.286], [2.915, 9.951, 12.588], [8.158, 5.497, 6.079], [0.932, 2.723, 5.966], [3.029, 6.828, 6.286], [9.064, 5.259, 10.01], [9.552, 8.103, 13.056], [9.995, 9.21, 8.97], [0.41, 8.901, 12.631], [1.031, 3.894, 11.38], [6.322, 9.556, 6.484], [4.019, 7.942, 6.902], [8.679, 4.283, 8.757], [5.077, 5.834, 10.332], [10.025, 7.951, 10.124], [1.177, 5.092, 6.766], [6.14, 9.698, 8.102], [0.122, 8.522, 5.921], [0.663, 0.827, 13.425], [4.744, 5.787, 8.764], [5.435, 4.437, 6.149], [9.903, 0.354, 9.02], [4.935, 5.99, 11.995], [5.652, 0.36, 5.823], [0.051, 3.935, 6.544], [4.999, 4.356, 12.423], [9.838, 3.474, 7.939], [4.978, 3.003, 10.217], [8.956, 8.503, 7.957], [1.212, 0.279, 10.809], [1.304, 10.291, 12.419], [6.151, 2.354, 9.336], [4.578, 7.365, 8.338], [5.369, 8.294, 6.07], [9.338, 4.465, 5.59], [6.668, 8.51, 12.089], [8.583, 6.984, 5.679], [2.973, 9.179, 6.811], [0.416, 2.688, 10.304], [1.333, 9.26, 6.768], [5.412, 1.902, 7.985], [2.632, 3.48, 11.511], [9.041, 8.372, 6.336], [5.548, 9.587, 12.679], [1.845, 1.586, 6.667], [8.158, 8.912, 12.673], [5.596, 4.886, 7.711], [4.224, 3.131, 11.659], [6.02, 10.018, 9.673], [3.397, 1.702, 6.257], [9.546, 6.664, 12.241], [3.217, 5.222, 8.45], [0.969, 8.95, 8.325], [6.674, 5.241, 5.45], [6.565, 7.768, 24.124], [1.86, 0.741, 18.908], [0.021, 6.03, 24.497], [1.513, 6.024, 20.638], [8.28, 9.6, 19.157], [9.435, 2.497, 20.879], [2.463, 9.526, 24.544], [5.268, 9.517, 24.493], [2.782, 4.271, 22.72], [0.062, 4.282, 22.534], [4.197, 9.61, 20.83], [5.701, 0.806, 15.501], [2.464, 6.02, 24.538], [8.037, 0.772, 22.733], [6.563, 0.769, 24.12], [7.709, 9.522, 24.55], [0.319, 4.317, 20.381], [0.068, 0.773, 22.537], [9.864, 8.118, 18.66], [0.013, 2.533, 24.488], [2.787, 0.771, 22.729], [9.18, 6.226, 16.96], [5.318, 7.763, 22.535], [8.04, 7.776, 22.739], [3.025, 9.401, 19.15], [4.379, 4.277, 18.892], [7.07, 0.742, 18.88], [5.311, 4.268, 22.528], [2.457, 2.525, 24.539], [4.162, 2.521, 20.84], [5.69, 0.75, 20.46], [9.466, 9.532, 20.857], [2.866, 2.554, 19.22], [0.07, 7.787, 22.544], [6.96, 4.124, 18.723], [8.034, 4.277, 22.727], [3.902, 6.02, 23.011], [7.704, 2.522, 24.539], [9.152, 6.026, 23.023], [1.314, 4.274, 24.117], [3.028, 6.026, 19.195], [5.317, 0.764, 22.532], [1.516, 9.46, 20.619], [5.266, 6.013, 24.489], [5.78, 7.737, 20.431], [9.653, 0.834, 18.881], [0.401, 7.747, 20.372], [8.143, 5.89, 18.819], [5.262, 2.521, 24.486], [1.914, 7.704, 18.818], [4.396, 7.745, 19.001], [1.32, 7.776, 24.127], [1.314, 0.775, 24.122], [4.194, 5.949, 20.88], [3.903, 9.521, 23.016], [7.709, 6.019, 24.548], [9.147, 2.526, 23.014], [6.771, 2.507, 20.679], [0.019, 9.534, 24.508], [3.898, 2.522, 23.009], [6.755, 9.553, 20.707], [9.478, 4.178, 18.896], [7.368, 7.819, 19.091], [8.253, 2.463, 19.15], [6.528, 6.166, 17.431], [6.56, 4.27, 24.116], [0.414, 0.732, 20.447], [9.156, 9.526, 23.028], [2.788, 7.774, 22.732], [5.666, 4.222, 20.482], [1.448, 2.535, 20.654], [9.46, 6.102, 20.683], [9.424, 7.677, 14.606], [3.257, 7.676, 15.132], [9.708, 8.056, 16.64], [3.853, 5.691, 16.84], [0.929, 5.45, 10.758], [1.837, 4.281, 18.871], [0.389, 0.904, 16.444], [7.893, 2.44, 14.143], [2.882, 2.059, 16.865], [8.327, 2.286, 16.914], [8.61, 9.522, 16.934], [4.399, 0.854, 18.846], [6.918, 2.328, 15.723], [6.451, 4.213, 15.535], [5.466, 2.658, 17.158], [0.872, 8.705, 16.218], [9.021, 1.612, 12.161], [4.356, 0.97, 16.906], [3.567, 9.747, 17.003], [6.746, 5.912, 20.531], [8.886, 5.009, 14.476], [5.433, 4.746, 17.174]]}, "structure_after_r2SCAN": {"cell_angstrom": [10.5, 10.5, 30.0], "elements": "O Si O O O O O O Si Si O O O Si O O O Si O O Si O O O Si Si O Si Si Si Si O O O O O O Si Si O Si O Si O O O O O Si Si O O O Si O O O Si O O Si O Si O O Si Si O O O O O Hf O O O Hf O O O O O O O O O Hf O Hf O O O O O O O Hf O O O O O Hf O Hf O O O Hf O Hf Hf Hf O O O Hf O Hf Hf O O O Hf Hf O Hf O Hf O O Hf O O O Hf O Hf Hf Hf O Hf O O O Ba Ta O O O Ba O O O O O Ta O O O Ba Ta O O Ba Ta", "tags": "1100001100011111010100011011000110001000100101011100010010010101011010002121112222112222121221221112211112122222121211112112212221221111121221111111111111111111111111", "positions_angstrom": [[0.187, 3.807, 12.584], [0.777, 1.271, 9.548], [7.84, 9.416, 5.918], [8.157, 5.403, 7.707], [1.144, 0.239, 6.164], [3.814, 4.537, 5.905], [6.749, 8.81, 10.439], [6.791, 0.95, 9.967], [5.002, 1.686, 6.44], [2.759, 5.348, 6.868], [5.724, 2.92, 5.694], [4.426, 1.609, 12.294], [4.542, 10.248, 10.337], [4.362, 10.5, 11.959], [6.339, 6.926, 12.318], [3.762, 6.723, 12.601], [7.448, 3.324, 9.215], [10.105, 6.363, 10.633], [1.737, 1.59, 8.286], [2.949, 9.936, 12.548], [8.158, 5.497, 6.079], [0.932, 2.723, 5.966], [3.029, 6.828, 6.286], [9.076, 5.245, 10.0], [9.589, 8.145, 12.898], [9.995, 9.21, 8.97], [0.396, 8.986, 12.435], [1.097, 3.908, 11.3], [6.322, 9.556, 6.484], [4.019, 7.942, 6.902], [8.679, 4.283, 8.757], [5.148, 5.796, 10.299], [10.033, 7.937, 10.078], [1.177, 5.092, 6.766], [6.14, 9.698, 8.102], [0.122, 8.522, 5.921], [0.752, 0.892, 13.304], [4.744, 5.787, 8.764], [5.435, 4.437, 6.149], [9.903, 0.354, 9.02], [4.966, 5.976, 11.948], [5.652, 0.36, 5.823], [0.051, 3.935, 6.544], [4.998, 4.357, 12.408], [9.838, 3.474, 7.939], [5.018, 2.986, 10.217], [8.956, 8.503, 7.957], [1.32, 0.3, 10.73], [1.36, 10.315, 12.33], [6.17, 2.339, 9.33], [4.578, 7.365, 8.338], [5.369, 8.294, 6.07], [9.338, 4.465, 5.59], [6.671, 8.489, 12.038], [8.583, 6.984, 5.679], [2.973, 9.179, 6.811], [0.432, 2.7, 10.256], [1.333, 9.26, 6.768], [5.412, 1.902, 7.985], [2.68, 3.477, 11.404], [9.041, 8.372, 6.336], [5.557, 9.571, 12.633], [1.845, 1.586, 6.667], [8.175, 8.916, 12.542], [5.596, 4.886, 7.711], [4.25, 3.128, 11.642], [6.018, 10.014, 9.662], [3.397, 1.702, 6.257], [9.62, 6.669, 12.166], [3.217, 5.222, 8.45], [0.969, 8.95, 8.325], [6.674, 5.241, 5.45], [7.082, 8.011, 23.668], [2.317, 0.982, 18.479], [0.539, 6.272, 24.042], [2.007, 6.264, 20.179], [8.744, 9.862, 18.728], [9.937, 2.724, 20.425], [2.98, 9.769, 24.089], [5.785, 9.76, 24.038], [3.299, 4.513, 22.265], [0.58, 4.524, 22.078], [4.705, 9.86, 20.384], [6.092, 0.963, 15.117], [2.981, 6.263, 24.083], [8.555, 1.014, 22.277], [7.081, 1.012, 23.665], [8.227, 9.765, 24.094], [0.811, 4.559, 19.926], [0.586, 1.016, 22.081], [10.42, 8.561, 18.251], [0.531, 2.776, 24.032], [3.305, 1.014, 22.274], [9.766, 6.471, 16.745], [5.836, 8.006, 22.08], [8.558, 8.018, 22.284], [3.495, 9.643, 18.733], [4.83, 4.48, 18.482], [7.513, 1.001, 18.406], [5.828, 4.51, 22.072], [2.975, 2.768, 24.084], [4.662, 2.734, 20.382], [6.161, 0.991, 20.002], [9.961, 9.808, 20.427], [3.33, 2.798, 18.785], [0.588, 8.03, 22.089], [7.383, 4.333, 18.259], [8.552, 4.52, 22.272], [4.419, 6.263, 22.555], [8.222, 2.765, 24.083], [9.67, 6.268, 22.568], [1.831, 4.517, 23.661], [3.517, 6.269, 18.736], [5.834, 1.007, 22.077], [2.022, 9.697, 20.193], [5.784, 6.256, 24.034], [6.281, 7.978, 19.982], [10.104, 1.093, 18.435], [0.906, 7.998, 19.938], [8.598, 6.077, 18.44], [5.78, 2.764, 24.03], [2.402, 7.942, 18.345], [4.895, 8.012, 18.557], [1.837, 8.018, 23.672], [1.832, 1.017, 23.666], [4.701, 6.196, 20.415], [4.421, 9.764, 22.56], [8.227, 6.261, 24.092], [9.665, 2.769, 22.558], [7.27, 2.742, 20.242], [0.537, 9.776, 24.052], [4.416, 2.764, 22.554], [7.247, 9.803, 20.246], [9.927, 4.385, 18.471], [7.9, 8.037, 18.664], [8.722, 2.686, 18.715], [7.037, 6.384, 16.969], [7.077, 4.513, 23.66], [0.883, 0.975, 20.003], [9.674, 9.769, 22.572], [3.306, 8.016, 22.276], [6.138, 4.44, 20.046], [1.943, 2.788, 20.219], [9.96, 6.356, 20.202], [9.535, 7.763, 14.438], [3.52, 7.87, 14.922], [10.12, 8.314, 16.311], [4.288, 5.962, 16.546], [0.972, 5.447, 10.639], [2.294, 4.515, 18.406], [0.827, 1.112, 16.041], [7.992, 2.7, 13.682], [3.272, 2.295, 16.361], [8.782, 2.596, 16.412], [9.004, 9.781, 16.524], [4.841, 1.061, 18.383], [7.25, 2.528, 15.361], [6.776, 4.433, 15.125], [5.83, 2.876, 16.731], [1.218, 8.936, 15.663], [9.078, 1.575, 11.98], [4.709, 1.167, 16.46], [3.888, 9.973, 16.563], [7.233, 6.128, 20.098], [9.317, 5.07, 14.453], [5.89, 4.989, 16.783]]}, "run_times": ["melt and quench of 2 cells with the learned potential PET-MAD, 64 runs (166 atoms): 1,967 to 9,373 s each on 4 vCPUs (AMD EPYC, Intel Xeon).", "r²SCAN relaxation, 128 runs (166 atoms): 128 to 1,095 s each on 16 vCPUs (AMD EPYC, Intel Xeon).", "HSE06 single point, 4 runs (166 atoms): 546 to 1,048 s each on 16 vCPUs (AMD EPYC, Intel Xeon)."]}